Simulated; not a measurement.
{"formula": "K2Na2ThSe4", "space_group": "C2/m", "property": "refractive index and optical absorption", "method": {"name": "r²SCAN+rVV10 by independent particles, moved to HSE06's gap, without excitons, local fields, phonons or spin–orbit coupling", "program": "dft", "known_error": "In our tests on 54 crystals with direct gaps over 1.2 eV, it missed the refractive index measured below the gap by 3% on average, while Abbe numbers were about a quarter too high, and absorption near the edge was often only half the measured."}, "notes": ["The onsets share the error of HSE06's gap. In our tests on 150 semiconductors to which it gave 1 to 4 eV, HSE06 missed the measured gap by 0.3 eV on average, and was up to about 1 eV too narrow in ionic ones.", "Coordinates of k are in the reciprocal axes of the conventional cell.", "The remaining notes are on the crystal's structure and ground state.", "The gap in r²SCAN+rVV10 is typically 20 to 30% too narrow, by our tests."], "structure": {"cell": {"a": 15.258, "b": 4.451, "c": 11.037, "beta": 127.64}, "sites": [["K", "4i", 0.175, 0, 0.7909], ["Na", "4i", 0.3494, 0, 0.6205], ["Th", "2a", 0, 0, 0], ["Se", "4i", 0.2173, 0, 0.2929], ["Se", "4i", 0.4302, 0, 0.103]], "relaxed_in": "r²SCAN+rVV10", "starting_structure": "a calculated one from the Alexandria database"}, "values": {"refractive_index_at_long_wavelengths": 2.06, "electronic_permittivity": 4.24, "refractive_index_at_589_nm": 2.19, "refractive_index_at_589_nm_by_polarisation": {"at 25° from a": 2.09, "along b": 2.22, "at 63° from c": 2.25}, "birefringence_at_long_wavelengths": 0.118, "birefringence_at_589_nm": 0.157, "abbe_number": 11, "onset_of_direct_absorption_at_1_per_μm_eV": 3.17, "onset_above_band_gap_eV": 0.17, "onset_of_direct_absorption_at_10_per_μm_eV": 3.7, "direct_absorption_at_589_nm_per_μm": 0, "efficiency_of_an_ideal_solar_cell_0.5_μm_thick_by_direct_absorption_percent": 2.8}, "ground_state": {"method": "r²SCAN+rVV10", "program": "dft", "energy_above_hull_meV_per_atom": 56, "magnetic_order": "none"}, "notes_on_the_results": {"notes": ["Every transition is moved up by 0.39 eV, which makes the least direct gap 3.05 eV, as in HSE06. The band gap in HSE06 is 3.00 eV, and without phonons nothing is absorbed between the two.", "The transition across r²SCAN+rVV10's least direct gap, at the zone-boundary point k = (1, 0, −0.5), is weak: its Kane energy 2|p|²/m is 0.02 eV, as a mean over polarisations. The first transition at that point whose mean Kane energy is 1 eV or more lies 0.67 eV higher.", "Some polarisation reaches 1 per μm at 3.13 eV, and at 3.35 eV all of them do, a spread of 0.22 eV. The first polarisation lies along b and the last at 15° from a, 90° apart.", "Up to 10 eV, the mean ε₂, smoothed by 0.1 eV, has peaks of 6.4 at 4.7 eV and 4.4 at 6.1 eV.", "Sunlight (AM1.5G) offers 1.9 mA/cm² above the band gap of 3.00 eV, of which a film 500 nm thick on a mirror, with no reflection at its front, absorbs 1.2. With only the radiative loss of a perfect absorber with that gap, a film's efficiency would be 2.8%."]}, "run_times": {"this_property": ["HSE06 single point with band energies (9 atoms, 30 k-points, bands at 5 k-points): 50 s on 16 vCPUs (Intel Xeon).", "r²SCAN+rVV10 single point with independent-particle optics (9 atoms, 81 k-points, 120 bands, k·p interpolation between the k-points): 90 s on 4 vCPUs (Intel Xeon).", "r²SCAN+rVV10 single point with independent-particle optics (9 atoms, 81 k-points, 1 k-point for the optics, 34 empty bands): 47 s on 4 vCPUs (Intel Xeon).", "Together these used 22 vCPU-minutes."]}}